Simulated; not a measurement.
{"series": "Loss of NH2 from Si(NH2)3Z as a radical, in the gas", "what_changes": "the ligand Z, which stays", "about": "These values are gathered from the members' own records, and the series may have further members that aren't given here. A pair of members is compared in the methods that have both. The methods disagree on it if two put it in opposite orders, each by more than any stated margin, and it's otherwise too close to tell if one is within that margin. Signs are counted likewise. A percentage is null where the mean size is within the margin. Agreement between methods doesn't show that they're right.", "quantities": [{"quantity": "the reaction's enthalpy at 298 K, in kJ/mol", "methods_and_checks": ["Single points, in Gaussian bases, on PBE0-D3(BJ) structures, with shared vibrational and spin–orbit terms. CCSD(T) is in a triple-zeta basis, with MP2's correction to quadruple zeta. A member may never have been made. The check that follows covers only the members that are marked as within it. On 36 measured main-group bond enthalpies (nearly all to H, halogens or alkyls, and none of them to Ga or In), ωB97M-V is off by a mean of 10 kJ/mol (3.1%), and passes the marks that were set beforehand."], "members": [{"member": "SiMe(NH2)3 (Z = Me)", "ωB97M-V": 474.5, "PBE0-D3(BJ)": 447.3, "r²SCAN-D4": 437.6, "ωB97M(2)": 473.9, "CCSD(T)": 466.6}, {"member": "SiCl(NH2)3 (Z = Cl)", "ωB97M-V": 474.7, "PBE0-D3(BJ)": 447.3, "r²SCAN-D4": 436.4, "ωB97M(2)": 474.1, "CCSD(T)": 466.8}, {"member": "Si(NH2)4 (Z = NH2, amido)", "ωB97M-V": 482.8, "PBE0-D3(BJ)": 455.4, "r²SCAN-D4": 445.2, "ωB97M(2)": 482.9, "CCSD(T)": 476.3}, {"member": "Si(NH2)3(NMe2) (Z = NMe2, dimethylamido)", "ωB97M-V": 478.1, "PBE0-D3(BJ)": 450.2, "r²SCAN-D4": 439.3, "ωB97M(2)": 477.3, "CCSD(T)": 470.8}], "agreement": {"margin": 4.0, "all methods": {"on_each_member's_sign": {"agree": 4, "disagree": 0}, "on_each_pair's_order": {"agree": 3, "disagree": 0, "too_close_to_tell": 3}}, "PBE0-D3(BJ) against ωB97M-V": {"on_each_member's_sign": {"agree": 4, "disagree": 0}, "on_each_pair's_order": {"agree": 3, "disagree": 0, "too_close_to_tell": 3}, "mean_difference": -27.5, "mean_absolute_difference_as_percent_of_the_mean_size": 5.8, "mean_absolute_difference_in_changes_between_members_as_percent_of_their_mean_size": 7.4}, "r²SCAN-D4 against ωB97M-V": {"on_each_member's_sign": {"agree": 4, "disagree": 0}, "on_each_pair's_order": {"agree": 3, "disagree": 0, "too_close_to_tell": 3}, "mean_difference": -37.9, "mean_absolute_difference_as_percent_of_the_mean_size": 7.9, "mean_absolute_difference_in_changes_between_members_as_percent_of_their_mean_size": 22.6}, "ωB97M(2) against ωB97M-V": {"on_each_member's_sign": {"agree": 4, "disagree": 0}, "on_each_pair's_order": {"agree": 3, "disagree": 0, "too_close_to_tell": 3}, "mean_difference": -0.475, "mean_absolute_difference_as_percent_of_the_mean_size": 0.1, "mean_absolute_difference_in_changes_between_members_as_percent_of_their_mean_size": 9.5}, "CCSD(T) against ωB97M-V": {"on_each_member's_sign": {"agree": 4, "disagree": 0}, "on_each_pair's_order": {"agree": 3, "disagree": 0, "too_close_to_tell": 3}, "mean_difference": -7.4, "mean_absolute_difference_as_percent_of_the_mean_size": 1.5, "mean_absolute_difference_in_changes_between_members_as_percent_of_their_mean_size": 17.0}}}, {"quantity": "the length of the bond that breaks, in Å", "methods_and_checks": ["Relaxed in PBE0-D3(BJ), in the DFT code. On 33 measured gas-phase bond lengths, PBE0-D3(BJ) is off by a mean of 0.009 Å (0.5%), and passes the marks that were set beforehand."], "members": [{"member": "SiMe(NH2)3 (Z = Me)", "PBE0-D3(BJ)": 1.723}, {"member": "SiCl(NH2)3 (Z = Cl)", "PBE0-D3(BJ)": 1.705}, {"member": "Si(NH2)4 (Z = NH2, amido)", "PBE0-D3(BJ)": 1.718}, {"member": "Si(NH2)3(NMe2) (Z = NMe2, dimethylamido)", "PBE0-D3(BJ)": 1.721}]}]}